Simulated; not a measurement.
{"formula": "Ag3SeS", "space_group": "P-1", "property": "Bader charges", "method": {"name": "r²SCAN, with Bader's analysis of the density", "program": "our DFT code", "known_error": "In our tests on over 100 crystals, our DFT code's and VASP's mean charges of an element differed by 0.01 e in the median, and by about 0.3 e at most, in perchlorates, where our DFT code's match a calculation with all the electrons."}, "notes": ["Sites are numbered by element in the order of the structure's list, and are given only where an element's atoms differ by 0.05 e or more.", "A Bader charge is not an oxidation state: in a salt it's usually smaller, and in an alloy it also counts how the atoms share the space.", "Our own script averages the atoms' charges, and gives any maximum of the density on a bond between two like atoms of a non-metal or metalloid to those atoms.", "Electrons between the atoms, as in an electride, count as an atom's unless the density has a maximum there."], "values": {"mean_charges_e": {"Ag": 0.39, "Se": -0.5, "S": -0.67}, "charges_of_unlike_sites_e": {"Ag1": 0.46, "Ag2": 0.28, "Ag3": 0.44}, "mean_basin_volumes_Å3": {"Ag": 21.0, "Se": 24.0, "S": 21.6}}, "structure": {"cell": {"a": 5.241, "b": 5.271, "c": 8.223, "alpha": 96.81, "beta": 105.49, "gamma": 90.26}, "sites": [["Ag", "2i", 0.0606, 0.3088, 0.1739], ["Ag", "2i", 0.2616, 0.7425, 0.4868], ["Ag", "2i", 0.4229, 0.1802, 0.7889], ["Se", "2i", 0.4249, 0.6801, 0.7927], ["S", "2i", 0.0699, 0.816, 0.1992]], "relaxed_in": "r²SCAN", "starting_structure": "a calculated one from the Alexandria database"}, "ground_state": {"method": "r²SCAN", "program": "our DFT code", "energy_above_hull_meV_per_atom": 50, "magnetic_order": "none"}, "run_times": {"this_property": ["Our DFT code, r²SCAN single point with Bader charges (10 atoms, 480 k-points): 32 s on 16 vCPUs (Intel Xeon)."]}}